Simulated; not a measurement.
{"formula": "RbTiO(PO4)", "space_group": "Pna2_1", "property": "point defect", "of": {"defect": "interstitial H"}, "method": {"name": "r²SCAN supercell at one k-point, searched from several starting structures in PBEsol, corrected for its size, and set against HSE06's band edges", "program": "VASP 6.6.1, with our DFT code for the band edges and the permittivity, and pydefect 0.10.1 for the correction"}, "notes": ["Charges from +1 to −1 were calculated, in a supercell of 128 atoms whose images lie 12.4 Å apart. There, at one mean-value k-point, away from Γ, VASP relaxed eleven defect structures with PBEsol, and then, with r²SCAN, the best at each charge that the defect held. A relaxation stops, often at its first step in the second functional, once it is predicted to gain under 4 meV more in the first or 8 meV in the second, and that gain is counted. One that runs out of steps may have up to 50 meV left. The size correction (after Kumagai and Oba) uses a static permittivity of 13 to 28 by axis.", "Only its likeliest places were calculated, so a lower one may have been missed. Only the nearest neighbours are listed, so longer bonds may be left out. In such a compound of Ti, HSE06's gap may be too wide as well as too narrow, and the levels' depths err with it. The edges' error also passes into the formation energies of charged states, and of those with a shallow or localised carrier.", "The remaining notes are on the crystal's structure and ground state.", "In a wide-gap oxide of Ti, V, Nb, Ta, Mo or W, the gap in r²SCAN is typically 0 to 15% below the measured edge of absorption, by our tests."], "values": {"host_band_gap_eV": 4.79, "stable_charges": [1, 0], "transition_levels": [{"charges": "+1/0", "above_valence_band_eV": 3.99, "below_conduction_band_eV": 0.8}], "formation_energy_with_fermi_level_at_valence_band_top_eV": {"+1": -2.23, "0": 1.75, "-1": 6.55}, "formation_energy_with_fermi_level_in_mid_gap_eV": 0.16, "growth_for_these_energies": {"favours_the_defect": "most", "chemical_potentials_from_elements_at_0_K_eV": {"H": -0.71}, "in_equilibrium_with": ["H₂ gas at 1000 K and 1 bar"]}, "unpaired_electrons": {"+1": 0, "0": 1}, "capture_of_a_carrier": {"charge_before": 0, "captures": "hole", "zero_phonon_line_eV": 3.99, "relaxation_energy_eV": 0.57, "mean_phonon_energy_meV": 95, "huang_rhys_factor": 6.0, "classical_barrier_to_nonradiative_capture_eV": 5.1, "emission_peak_if_radiative_eV": 3.42, "emission_width_at_300_K_eV": 0.56}}, "structure": {"cell": {"a": 12.981, "b": 6.525, "c": 10.551}, "sites": [["Rb", "4a", 0.1064, 0.1912, 0], ["Rb", "4a", 0.1165, 0.7828, 0.2487], ["Ti", "4a", 0.1287, 0.4986, 0.5675], ["Ti", "4a", 0.2466, 0.7622, 0.817], ["P", "4a", 0.0004, 0.3351, 0.3123], ["P", "4a", 0.1799, 0.0029, 0.5602], ["O", "4a", 0.0138, 0.4804, 0.4244], ["O", "4a", 0.0139, 0.5388, 0.6894], ["O", "4a", 0.095, 0.8035, 0.8337], ["O", "4a", 0.0978, 0.203, 0.292], ["O", "4a", 0.1133, 0.1922, 0.5887], ["O", "4a", 0.1141, 0.8136, 0.5301], ["O", "4a", 0.2208, 0.4589, 0.4306], ["O", "4a", 0.2227, 0.5511, 0.6837], ["O", "4a", 0.249, 0.4596, 0.1742], ["O", "4a", 0.2488, 0.5438, 0.9449]], "relaxed_in": "r²SCAN", "starting_structure": "a measured one from the Crystallography Open Database"}, "ground_state": {"method": "r²SCAN", "program": "our DFT code", "energy_above_hull_meV_per_atom": 0, "magnetic_order": "none"}, "notes_on_the_results": {"notes": ["Aligned by the mean electrostatic potential, HSE06's valence-band top lies 0.77 eV below r²SCAN's, and its conduction-band bottom 0.50 eV above r²SCAN's, whose gap is 3.52 eV with the supercell's settings. Unless it is said below, a deep level stays put while those edges move, so its depth changes by that edge's shift.", "No negative state was found to be stable in the gap (though the crossing (0/−1) lies only 0.01 eV inside the conduction band).", "At a charge of +1, it has 1 O at 0.97 Å. At a charge of 0, with one unpaired electron and 70% of the atoms' spin on three Ti, it has 1 O at 0.97 Å.", "At a charge of −1 it or the atoms near it can rearrange, but the best such structure that was found misses being stable by 0.01 eV where it comes nearest: it has 1 Ti at 1.66 Å.", "At a charge of 0 the defect can capture a hole from the valence-band top, which frees 3.99 eV. The atoms then move, by 1.3 amu^½ Å in mass-weighted distance, and give 0.57 eV to phonons, so the emission peaks at 3.42 eV. Of that relaxation, 0.33 eV is the correction for the cell's size, mostly for the ions' polarisation beyond it. The motion and its forces are only those within the cell. By the forces that set off that motion, the phonons' mean energy is 95 meV, and so the Huang–Rhys factor is 6.0. That makes the band 0.55 eV wide at half its height in the cold, and 0.56 eV at 300 K. The two states' parabolas cross 5.1 eV up, which is the classical barrier to capture without light. Any error in HSE06's gap passes into these energies. Stiff modes rule the phonons' mean energy, so the Huang–Rhys factor is a lower bound. The hole is taken from its band's edge, though by this method it first traps itself in this crystal, by 0.91 eV, which would lower the zero-phonon line by as much. In our tests in GaN, this method's emission peaks were 0.15 to 0.9 eV too low.", "H₂ is taken as no richer than at 1000 K and 1 bar, and all else is at 0 K. Steam and hydrogen's other gaseous compounds are counted only as solids at 0 K, so in a crystal that hydrogen reduces easily the true formation energy is higher. With the Fermi level less than 2.23 eV above the valence-band top its energy is below zero, so it would form until it had pushed the Fermi level back."], "on_the_method": {"known_error": "This sort of defect wasn't checked systematically, but donors' levels deeper than 0.1 eV were 0.4 eV from measured ones on average, and anion vacancies' 0.6 eV; formation energies were 0.5 eV off for Schottky and Frenkel pairs, nearly all in halides, and a like calculation of neutral oxygen vacancies was 0.8 eV off."}}, "run_times": {"this_property": ["Our DFT code, r²SCAN single point (64 atoms, 12 k-points): 22 s on 4 vCPUs (AMD EPYC).", "Our DFT code, HSE06 single point (64 atoms, 8 k-points): 4.4 min on 32 vCPUs (Intel Xeon).", "Our DFT code, r²SCAN single point with band energies (64 atoms, 45 k-points, bands at 4 k-points): 23 s on 16 vCPUs (AMD EPYC).", "Our DFT code, r²SCAN DFPT Γ-point phonons, permittivity and Born charges with their ground state (64 atoms, 12 k-points, further k-points of its own for the field's response): 13 min on 16 vCPUs (Intel Xeon).", "pydefect, finite-size charge corrections, 13 runs: 1 to 5 s each on 4 vCPUs, summing to 38 s.", "Its runs, timed or not, include those on the perfect crystal, and any on an element, but not those behind its hull of competing phases."]}}